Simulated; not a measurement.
{"material": "RuZn₃ on O-terminated diamond(001)", "family": "contacts to diamond", "design": {"semiconductor": "diamond", "face": "(001)", "contact": "RuZn3", "termination": "O"}, "name": "RuZn₃ on O-terminated diamond(001)", "semiconductor": "diamond", "semiconductor_face": "(001)", "contact": "RuZn3", "contact_structure": "relaxed from COD 7007706", "contact_space_group": "I4/mmm", "spin": "none, so any magnetic order is left out", "terminating_element": "O", "segregated_element": null, "method": "Periodic cells of alternating semiconductor and contact, each with two interfaces and its own orientation of the contact, which takes the strain. The learned potential PET-MAD chose each cell's endings and arrangement. Our DFT code then relaxed all but the semiconductor's middle in r²SCAN (PAW, 480 eV). A barrier joins r²SCAN's Fermi level to the bulk's HSE06 band edges through the electrostatic potential in that middle, with spin–orbit coupling in the valence edge. It and the interface energy are means of the cell's two interfaces. The interface energy is against the bulk semiconductor and the strained contact, whose strain energy is the learned potential's, at the chemical potentials given, which are in the middle of any range that is left free, and against the pure element for any added atoms. That with no reservoir has each cell at the potentials that favour it least, of those that the two crystals allow. A relaxation has settled once its forces are under 0.12 eV/Å and the next step promises under 0.03 eV, or once they are under 0.35 eV/Å and two steps have gained under 0.03 eV.", "check_against_measurements": {"summary": "This method failed its comparison with measurements on such contacts. Against published hole barriers of 38 contacts on bare or terminated diamond, it was 0.62 eV off (root mean square), and 0.31 eV too high on average. The difference between two contacts or terminations was 0.66 eV off, which ties with the 0.67 eV of predicting none. Compounds and interface energies are unchecked. That comparison came before terminated faces were made to keep their order, and a rerun of most of those cases was no better. The calculated gap is 5.30 eV, against a measured 5.47 (as quoted by Baumann and Nemanich, Journal of Applied Physics 83, 2072, 1998). So these values are this method's, and aren't known to be a real contact's.", "properties": {}}, "notes": ["the interface energy includes the added atoms' binding, against their own gas or crystal, so it can be negative", "every interface is clean and at 0 K; the search lets the outer 3 to 4 Å of each crystal mix, which for a reactive metal can take up most or all of the contact, as that may be only 11 Å thick", "the search is short and can miss the lowest arrangement, and the barriers have no image lowering or band bending", "the k-mesh is shifted to leave out the zone's centre, so states at a band's very edge aren't sampled; a negative barrier means that the Fermi level lies in the band, and its size is rough", "VASP supplied the band edges' small steps from the k-mesh to the true extrema, and the spin–orbit shift", "each face has one terminating atom for each of its outer atoms, and the search favoured arrangements that keep that layer on it under the contact"], "electron_barrier_eV": 3.44, "hole_barrier_eV": 1.85, "hse06_band_gap_eV": 5.3, "interface_energy_J_per_m2": -2.1, "interface_energy_with_no_reservoir_J_per_m2": -1.98, "values_are": "means over the cells", "cells_without_a_result": 0, "barrier_standard_error_eV": 0.53, "barrier_standard_error_is": "from these cells' scatter", "chemical_potentials_against_the_elements_eV": {"C": 0.0, "Ru": -0.34, "Zn": -0.11}, "cells": [{"contact_face": "(001)", "contact_strains_percent": [0.9, 0.9], "area_angstrom2": 57.1, "formula": "C180O18Ru12Zn44", "electron_barrier_eV": 2.92, "hole_barrier_eV": 2.38, "interface_energy_J_per_m2": -1.98, "rough_electron_barriers_at_the_semiconductors_upper_and_lower_faces_from_the_field_in_its_middle_eV": [3.24, 2.59], "k_mesh": [4, 4, 1], "largest_force_eV_per_angstrom": 0.338, "relaxation_settled": true, "thickest_mixed_layer_angstrom": 0.0, "contact_atoms": 56, "contact_atoms_over_3.6_angstrom_from_the_semiconductors": 40, "structure_from_the_learned_potential": {"lattice_angstrom": [[7.553, 0.0, 0.0], [0.0, 7.553, 0.0], [3.658, 1.428, 33.816]], "species": ["Zn", "Zn", "Zn", "Zn", "Ru", "Ru", "Ru", "Ru", "Zn", "Zn", "Zn", "Zn", "Zn", "Zn", "Zn", "Zn", "O", "O", "O", "O", "O", "O", "O", "O", "O", "C", "C", "C", "C", "C", "C", "C", "C", "C", "C", "C", "C", "C", "C", "C", "C", "C", "C", "C", "C", "C", "C", "C", "C", "C", "C", "C", "C", "C", "C", "C", "C", "C", "C", "C", "C", "C", "C", "C", "C", "C", "C", "C", "C", "C", "C", "C", "C", "C", "C", "C", "C", "C", "C", "C", "C", "C", "C", "C", "C", "C", "C", "C", "C", "C", "C", "C", "C", "C", "C", "C", "C", "C", "C", "C", "C", "C", "C", "C", "C", "C", "C", "C", "C", "C", "C", "C", "C", "C", "C", "C", "C", "C", "C", "C", "C", "C", "C", "C", "C", "C", "C", "C", "C", "C", "C", "C", "C", "C", "C", "C", "C", "C", "C", "C", "C", "C", "C", "C", "C", "C", "C", "C", "C", "C", "C", "C", "C", "C", "C", "C", "C", "C", "C", "C", "C", "C", "C", "C", "C", "C", "C", "C", "C", "C", "C", "C", "C", "C", "C", "C", "C", "C", "C", "C", "C", "C", "C", "C", "C", "C", "C", "C", "C", "C", "C", "C", "C", "C", "C", "C", "C", "C", "C", "C", "C", "C", "C", "C", "C", "O", "O", "O", "O", "O", "O", "O", "O", "O", "Zn", "Zn", "Zn", "Zn", "Zn", "Zn", "Zn", "Zn", "Zn", "Zn", "Zn", "Ru", "Ru", "Ru", "Ru", "Zn", "Zn", "Zn", "Zn", "Zn", "Zn", "Zn", "Zn", "Zn", "Ru", "Ru", "Ru", "Ru", "Zn", "Zn", "Zn", "Zn", "Zn", "Zn", "Zn", "Zn", "Zn", "Zn", "Zn", "Zn"], "cartesian_positions_angstrom": [[4.444, 0.626, -11.932], [4.455, 4.42, -11.932], [0.593, 0.572, -11.907], [0.581, 4.473, -11.908], [6.254, 6.311, -11.803], [2.56, 6.292, -11.792], [2.47, 2.527, -11.778], [6.344, 2.508, -11.671], [2.525, 0.608, -10.155], [2.525, 4.435, -10.148], [4.347, 2.522, -10.083], [0.697, 2.524, -9.996], [6.285, 4.345, -9.85], [6.287, 0.699, -9.84], [0.553, 6.299, -9.819], [4.466, 6.299, -9.809], [0.023, 4.926, -8.407], [4.994, 4.922, -8.41], [4.994, 0.115, -8.408], [0.025, 0.112, -8.404], [2.517, 0.021, -8.272], [2.517, 5.01, -8.27], [3.782, 2.517, -7.895], [1.25, 2.513, -7.893], [6.295, 2.519, -7.877], [5.45, 5.017, -7.121], [7.129, 5.02, -7.114], [5.451, 0.021, -7.12], [7.129, 0.019, -7.111], [2.517, 2.518, -7.093], [2.516, 0.014, -7.062], [2.516, 5.022, -7.059], [5.071, 2.517, -7.039], [7.508, 2.518, -7.031], [5.122, 6.296, -6.281], [7.47, 6.296, -6.277], [2.519, 6.295, -6.268], [2.517, 1.265, -6.236], [2.519, 3.771, -6.232], [5.082, 1.254, -6.223], [7.506, 1.253, -6.221], [5.081, 3.784, -6.223], [7.5, 3.783, -6.22], [1.227, 6.294, -5.387], [3.813, 6.296, -5.387], [3.797, 1.246, -5.351], [1.239, 1.247, -5.352], [1.236, 3.789, -5.354], [3.797, 3.793, -5.349], [6.294, 6.294, -5.303], [6.293, 1.282, -5.29], [6.29, 3.754, -5.288], [1.25, 5.04, -4.467], [3.787, 5.044, -4.466], [1.25, 7.548, -4.466], [3.787, 7.549, -4.466], [1.25, 2.519, -4.459], [3.786, 2.519, -4.458], [6.294, 5.036, -4.428], [6.295, 7.554, -4.429], [6.294, 2.517, -4.414], [0.0, 0.0, -3.561], [0.0, 2.518, -3.561], [0.0, 5.036, -3.561], [2.518, 0.0, -3.561], [2.518, 2.518, -3.561], [2.518, 5.036, -3.561], [5.036, 0.0, -3.561], [5.036, 2.518, -3.561], [5.036, 5.036, -3.561], [0.0, 1.259, -2.67], [0.0, 3.777, -2.67], [0.0, 6.294, -2.67], [2.518, 1.259, -2.67], [2.518, 3.777, -2.67], [2.518, 6.294, -2.67], [5.036, 1.259, -2.67], [5.036, 3.777, -2.67], [5.036, 6.294, -2.67], [1.259, 6.294, -1.78], [1.259, 1.259, -1.78], [1.259, 3.777, -1.78], [3.777, 6.294, -1.78], [3.777, 1.259, -1.78], [3.777, 3.777, -1.78], [6.294, 6.294, -1.78], [6.294, 1.259, -1.78], [6.294, 3.777, -1.78], [1.259, 7.553, -0.89], [1.259, 2.518, -0.89], [1.259, 5.036, -0.89], [3.777, 7.553, -0.89], [3.777, 2.518, -0.89], [3.777, 5.036, -0.89], [6.294, 7.553, -0.89], [6.294, 2.518, -0.89], [6.294, 5.036, -0.89], [2.518, 5.036, 0.0], [2.518, 0.0, 0.0], [2.518, 2.518, 0.0], [5.036, 5.036, 0.0], [5.036, 0.0, 0.0], [5.036, 2.518, 0.0], [7.553, 5.036, 0.0], [7.553, 0.0, 0.0], [7.553, 2.518, 0.0], [2.518, 6.294, 0.89], [2.518, 1.259, 0.89], [2.518, 3.777, 0.89], [5.036, 6.294, 0.89], [5.036, 1.259, 0.89], [5.036, 3.777, 0.89], [7.553, 6.294, 0.89], [7.553, 1.259, 0.89], [7.553, 3.777, 0.89], [3.777, 3.777, 1.78], [3.777, 6.294, 1.78], [3.777, 1.259, 1.78], [6.294, 3.777, 1.78], [6.294, 6.294, 1.78], [6.294, 1.259, 1.78], [1.259, 3.777, 1.78], [1.259, 6.294, 1.78], [1.259, 1.259, 1.78], [3.777, 5.036, 2.67], [3.777, 7.553, 2.67], [3.777, 2.518, 2.67], [6.294, 5.036, 2.67], [6.294, 7.553, 2.67], [6.294, 2.518, 2.67], [1.259, 5.036, 2.67], [1.259, 7.553, 2.67], [1.259, 2.518, 2.67], [5.036, 2.518, 3.561], [5.036, 5.036, 3.561], [5.036, 0.0, 3.561], [7.553, 2.518, 3.561], [7.553, 5.036, 3.561], [7.553, 0.0, 3.561], [2.518, 2.518, 3.561], [2.518, 5.036, 3.561], [2.518, 0.0, 3.561], [7.546, 1.26, 4.449], [5.039, 1.259, 4.449], [2.52, 6.295, 4.448], [5.037, 3.775, 4.449], [7.551, 3.777, 4.448], [2.521, 3.777, 4.448], [7.546, 6.293, 4.448], [5.04, 6.295, 4.449], [2.519, 1.258, 4.448], [1.251, 1.258, 5.321], [1.251, 6.296, 5.322], [1.258, 3.778, 5.324], [3.792, 1.254, 5.334], [3.789, 3.778, 5.339], [3.791, 6.297, 5.335], [6.285, 3.781, 5.345], [6.287, 6.291, 5.351], [6.285, 1.264, 5.352], [1.253, 0.002, 6.201], [1.254, 2.517, 6.202], [1.257, 5.036, 6.202], [3.784, 2.509, 6.228], [3.788, 0.0, 6.225], [3.788, 5.044, 6.227], [6.287, 2.529, 6.247], [6.289, 7.554, 6.248], [6.284, 5.03, 6.245], [2.519, 0.005, 7.063], [2.521, 5.048, 7.067], [2.514, 2.51, 7.075], [7.556, 2.527, 7.108], [0.004, -0.001, 7.109], [7.555, 5.025, 7.098], [5.032, 2.512, 7.168], [5.03, 5.037, 7.171], [5.038, 0.004, 7.168], [2.505, 3.779, 7.92], [2.502, 6.335, 7.938], [2.508, 1.225, 7.951], [0.023, 6.258, 7.975], [0.028, 1.293, 7.986], [0.026, 3.775, 8.011], [4.988, 3.775, 8.074], [5.041, 6.301, 8.083], [5.039, 1.253, 8.087], [1.274, 6.292, 8.829], [1.279, 1.261, 8.854], [1.321, 3.775, 8.855], [3.677, 6.292, 8.913], [3.686, 1.268, 8.915], [6.322, 3.774, 8.927], [3.646, 3.788, 8.938], [6.4, 1.246, 8.974], [6.409, 6.301, 8.968], [1.579, 5.045, 9.666], [0.993, 7.545, 9.698], [1.622, 2.514, 9.711], [3.814, 0.003, 9.702], [6.297, 2.512, 9.744], [6.264, 5.038, 9.741], [3.278, 2.518, 9.762], [3.225, 5.053, 9.776], [6.878, 7.541, 9.864], [4.33, 7.541, 10.802], [0.93, 5.111, 10.872], [1.698, 7.55, 10.884], [5.874, 5.0, 10.897], [6.086, 2.555, 10.938], [1.088, 2.479, 10.97], [3.665, 2.48, 11.064], [3.51, 5.126, 11.103], [6.632, 7.539, 11.207], [2.207, 5.957, 12.285], [0.535, 3.869, 12.348], [4.27, 3.901, 12.409], [2.379, 1.987, 12.444], [0.519, 0.274, 12.532], [6.208, 5.967, 12.59], [4.281, 0.17, 12.756], [6.154, 1.986, 12.796], [2.402, 3.992, 14.324], [6.174, 3.981, 14.351], [2.351, 0.141, 14.384], [0.534, 5.776, 14.408], [0.578, 2.124, 14.435], [4.287, 5.792, 14.453], [4.209, 2.12, 14.467], [6.216, 0.149, 14.482], [0.527, 0.17, 16.257], [0.517, 3.958, 16.281], [4.275, 0.174, 16.244], [4.283, 3.955, 16.298], [2.391, 2.069, 16.307], [2.399, 5.835, 16.268], [6.178, 2.083, 16.232], [6.183, 5.823, 16.275], [0.484, 2.064, 18.043], [0.527, 5.839, 18.051], [4.314, 2.048, 18.037], [4.276, 5.855, 18.046], [2.4, 0.185, 18.229], [2.403, 3.943, 18.226], [6.179, 0.165, 18.206], [6.173, 3.962, 18.23], [0.507, 0.178, 20.034], [0.52, 3.95, 20.063], [4.292, 0.177, 20.051], [4.274, 3.951, 20.052], [2.406, 2.078, 20.045], [2.405, 5.828, 20.056], [6.166, 2.071, 20.048], [6.168, 5.835, 20.044]]}, "structure_relaxed_in_r2scan": {"lattice_angstrom": [[7.553, 0.0, 0.0], [0.0, 7.553, 0.0], [3.616, 1.446, 34.02]], "species": ["Zn", "Zn", "Zn", "Zn", "Ru", "Ru", "Ru", "Ru", "Zn", "Zn", "Zn", "Zn", "Zn", "Zn", "Zn", "Zn", "O", "O", "O", "O", "O", "O", "O", "O", "O", "C", "C", "C", "C", "C", "C", "C", "C", "C", "C", "C", "C", "C", "C", "C", "C", "C", "C", "C", "C", "C", "C", "C", "C", "C", "C", "C", "C", "C", "C", "C", "C", "C", "C", "C", "C", "C", "C", "C", "C", "C", "C", "C", "C", "C", "C", "C", "C", "C", "C", "C", "C", "C", "C", "C", "C", "C", "C", "C", "C", "C", "C", "C", "C", "C", "C", "C", "C", "C", "C", "C", "C", "C", "C", "C", "C", "C", "C", "C", "C", "C", "C", "C", "C", "C", "C", "C", "C", "C", "C", "C", "C", "C", "C", "C", "C", "C", "C", "C", "C", "C", "C", "C", "C", "C", "C", "C", "C", "C", "C", "C", "C", "C", "C", "C", "C", "C", "C", "C", "C", "C", "C", "C", "C", "C", "C", "C", "C", "C", "C", "C", "C", "C", "C", "C", "C", "C", "C", "C", "C", "C", "C", "C", "C", "C", "C", "C", "C", "C", "C", "C", "C", "C", "C", "C", "C", "C", "C", "C", "C", "C", "C", "C", "C", "C", "C", "C", "C", "C", "C", "C", "C", "C", "C", "C", "C", "C", "C", "C", "C", "O", "O", "O", "O", "O", "O", "O", "O", "O", "Zn", "Zn", "Zn", "Zn", "Zn", "Zn", "Zn", "Zn", "Zn", "Zn", "Zn", "Ru", "Ru", "Ru", "Ru", "Zn", "Zn", "Zn", "Zn", "Zn", "Zn", "Zn", "Zn", "Zn", "Ru", "Ru", "Ru", "Ru", "Zn", "Zn", "Zn", "Zn", "Zn", "Zn", "Zn", "Zn", "Zn", "Zn", "Zn", "Zn"], "cartesian_positions_angstrom": [[4.47, 0.623, -12.045], [4.467, 4.415, -12.048], [0.613, 0.553, -11.996], [0.616, 4.485, -11.998], [6.27, 6.292, -11.872], [2.593, 6.301, -11.843], [2.433, 2.514, -11.878], [6.419, 2.522, -11.769], [2.56, 0.622, -10.235], [2.56, 4.418, -10.244], [4.386, 2.52, -10.308], [0.714, 2.521, -10.084], [6.294, 4.351, -9.92], [6.293, 0.686, -9.922], [0.55, 6.295, -9.936], [4.502, 6.294, -9.922], [0.031, 4.93, -8.412], [4.999, 4.928, -8.41], [4.996, 0.109, -8.412], [0.029, 0.105, -8.413], [2.504, 0.031, -8.266], [2.505, 5.004, -8.268], [3.781, 2.518, -7.876], [1.235, 2.519, -7.893], [6.297, 2.517, -7.883], [5.435, 5.017, -7.136], [7.15, 5.018, -7.136], [5.433, 0.019, -7.139], [7.149, 0.018, -7.137], [2.524, 2.519, -7.08], [2.52, 0.012, -7.066], [2.517, 5.022, -7.068], [5.071, 2.517, -7.048], [7.514, 2.517, -7.04], [5.114, 6.295, -6.288], [7.475, 6.295, -6.287], [2.517, 6.294, -6.262], [2.519, 1.262, -6.231], [2.521, 3.775, -6.229], [5.076, 1.254, -6.227], [7.509, 1.252, -6.224], [5.074, 3.78, -6.228], [7.51, 3.783, -6.225], [1.227, 6.294, -5.385], [3.807, 6.296, -5.389], [3.794, 1.243, -5.348], [1.242, 1.25, -5.351], [1.243, 3.786, -5.35], [3.795, 3.79, -5.344], [6.294, 6.292, -5.311], [6.292, 1.282, -5.295], [6.291, 3.753, -5.298], [1.25, 5.04, -4.467], [3.785, 5.047, -4.466], [1.25, 7.549, -4.467], [3.786, 7.544, -4.464], [1.25, 2.518, -4.457], [3.786, 2.515, -4.458], [6.294, 5.032, -4.435], [6.294, 7.553, -4.436], [6.294, 2.519, -4.419], [0.0, 0.0, -3.561], [0.0, 2.518, -3.561], [0.0, 5.036, -3.561], [2.518, 0.0, -3.561], [2.518, 2.518, -3.561], [2.518, 5.036, -3.561], [5.036, 0.0, -3.561], [5.036, 2.518, -3.561], [5.036, 5.036, -3.561], [0.0, 1.259, -2.67], [0.0, 3.777, -2.67], [0.0, 6.294, -2.67], [2.518, 1.259, -2.67], [2.518, 3.777, -2.67], [2.518, 6.294, -2.67], [5.036, 1.259, -2.67], [5.036, 3.777, -2.67], [5.036, 6.294, -2.67], [1.259, 6.294, -1.78], [1.259, 1.259, -1.78], [1.259, 3.777, -1.78], [3.777, 6.294, -1.78], [3.777, 1.259, -1.78], [3.777, 3.777, -1.78], [6.294, 6.294, -1.78], [6.294, 1.259, -1.78], [6.294, 3.777, -1.78], [1.259, 7.553, -0.89], [1.259, 2.518, -0.89], [1.259, 5.036, -0.89], [3.777, 7.553, -0.89], [3.777, 2.518, -0.89], [3.777, 5.036, -0.89], [6.294, 7.553, -0.89], [6.294, 2.518, -0.89], [6.294, 5.036, -0.89], [2.518, 5.036, 0.0], [2.518, 0.0, 0.0], [2.518, 2.518, 0.0], [5.036, 5.036, 0.0], [5.036, 0.0, 0.0], [5.036, 2.518, 0.0], [7.553, 5.036, 0.0], [7.553, 0.0, 0.0], [7.553, 2.518, 0.0], [2.518, 6.294, 0.89], [2.518, 1.259, 0.89], [2.518, 3.777, 0.89], [5.036, 6.294, 0.89], [5.036, 1.259, 0.89], [5.036, 3.777, 0.89], [7.553, 6.294, 0.89], [7.553, 1.259, 0.89], [7.553, 3.777, 0.89], [3.777, 3.777, 1.78], [3.777, 6.294, 1.78], [3.777, 1.259, 1.78], [6.294, 3.777, 1.78], [6.294, 6.294, 1.78], [6.294, 1.259, 1.78], [1.259, 3.777, 1.78], [1.259, 6.294, 1.78], [1.259, 1.259, 1.78], [3.777, 5.036, 2.67], [3.777, 7.553, 2.67], [3.777, 2.518, 2.67], [6.294, 5.036, 2.67], [6.294, 7.553, 2.67], [6.294, 2.518, 2.67], [1.259, 5.036, 2.67], [1.259, 7.553, 2.67], [1.259, 2.518, 2.67], [5.036, 2.518, 3.561], [5.036, 5.036, 3.561], [5.036, 0.0, 3.561], [7.553, 2.518, 3.561], [7.553, 5.036, 3.561], [7.553, 0.0, 3.561], [2.518, 2.518, 3.561], [2.518, 5.036, 3.561], [2.518, 0.0, 3.561], [7.549, 1.26, 4.452], [5.038, 1.259, 4.452], [2.52, 6.295, 4.45], [5.036, 3.776, 4.452], [7.551, 3.776, 4.451], [2.52, 3.776, 4.45], [7.548, 6.294, 4.451], [5.039, 6.294, 4.452], [2.522, 1.258, 4.45], [1.255, 1.261, 5.328], [1.253, 6.294, 5.328], [1.259, 3.776, 5.33], [3.79, 1.26, 5.343], [3.786, 3.774, 5.345], [3.79, 6.296, 5.341], [6.285, 3.776, 5.349], [6.288, 6.291, 5.356], [6.287, 1.26, 5.355], [1.256, 0.001, 6.208], [1.258, 2.518, 6.213], [1.258, 5.035, 6.211], [3.782, 2.511, 6.24], [3.786, 0.001, 6.231], [3.783, 5.042, 6.232], [6.289, 2.524, 6.251], [6.293, 7.552, 6.253], [6.288, 5.026, 6.251], [2.518, 0.004, 7.078], [2.518, 5.047, 7.086], [2.516, 2.51, 7.092], [7.557, 2.526, 7.116], [0.008, -0.002, 7.117], [7.557, 5.021, 7.112], [5.031, 2.515, 7.173], [5.029, 5.039, 7.171], [5.035, -0.002, 7.172], [2.512, 3.78, 7.939], [2.506, 6.334, 7.957], [2.508, 1.225, 7.966], [0.019, 6.256, 7.986], [0.023, 1.292, 7.993], [0.02, 3.773, 8.022], [4.992, 3.779, 8.075], [5.038, 6.296, 8.09], [5.038, 1.252, 8.086], [1.272, 6.297, 8.845], [1.275, 1.258, 8.867], [1.316, 3.772, 8.868], [3.688, 6.293, 8.929], [3.697, 1.268, 8.931], [6.312, 3.774, 8.933], [3.661, 3.785, 8.953], [6.389, 1.242, 8.975], [6.397, 6.298, 8.979], [1.576, 5.042, 9.687], [0.994, 7.546, 9.713], [1.611, 2.515, 9.729], [3.816, 0.005, 9.728], [6.294, 2.508, 9.75], [6.262, 5.031, 9.754], [3.298, 2.522, 9.781], [3.251, 5.052, 9.789], [6.858, 7.54, 9.861], [4.322, 7.547, 10.827], [0.973, 5.097, 10.903], [1.668, 7.554, 10.908], [5.9, 4.995, 10.915], [6.091, 2.543, 10.94], [1.103, 2.495, 10.986], [3.674, 2.491, 11.076], [3.531, 5.125, 11.107], [6.608, 7.532, 11.188], [2.212, 5.951, 12.335], [0.513, 3.878, 12.426], [4.244, 3.916, 12.485], [2.379, 1.993, 12.489], [0.483, 0.287, 12.547], [6.182, 5.969, 12.651], [4.279, 0.178, 12.808], [6.126, 1.998, 12.835], [2.373, 3.988, 14.355], [6.155, 3.992, 14.369], [2.339, 0.164, 14.397], [0.533, 5.805, 14.438], [0.552, 2.122, 14.467], [4.235, 5.805, 14.488], [4.192, 2.132, 14.502], [6.192, 0.165, 14.515], [0.496, 0.181, 16.293], [0.483, 3.97, 16.294], [4.256, 0.186, 16.285], [4.266, 3.968, 16.312], [2.366, 2.072, 16.323], [2.372, 5.854, 16.302], [6.156, 2.088, 16.272], [6.159, 5.84, 16.287], [0.487, 2.103, 18.092], [0.493, 5.824, 18.094], [4.261, 2.081, 18.084], [4.258, 5.847, 18.085], [2.374, 0.186, 18.297], [2.376, 3.964, 18.304], [6.156, 0.186, 18.256], [6.147, 3.963, 18.297], [0.483, 0.189, 20.125], [0.491, 3.963, 20.179], [4.271, 0.189, 20.135], [4.254, 3.963, 20.158], [2.389, 2.069, 20.152], [2.389, 5.858, 20.149], [6.144, 2.066, 20.141], [6.144, 5.863, 20.145]]}}, {"contact_face": "(001)", "contact_strains_percent": [6.3, 6.3], "area_angstrom2": 31.7, "formula": "C90O10Ru8Zn28", "electron_barrier_eV": 3.97, "hole_barrier_eV": 1.33, "interface_energy_J_per_m2": -2.22, "k_mesh": [6, 6, 1], "largest_force_eV_per_angstrom": 0.336, "relaxation_settled": true, "thickest_mixed_layer_angstrom": 0.0, "contact_atoms": 36, "contact_atoms_over_3.6_angstrom_from_the_semiconductors": 28, "structure_from_the_learned_potential": {"lattice_angstrom": [[2.518, 5.035, 0.0], [-5.035, 2.518, 0.0], [-2.395, 0.976, 34.645]], "species": ["Ru", "Ru", "Zn", "Zn", "Zn", "Zn", "Zn", "Zn", "O", "O", "O", "O", "O", "C", "C", "C", "C", "C", "C", "C", "C", "C", "C", "C", "C", "C", "C", "C", "C", "C", "C", "C", "C", "C", "C", "C", "C", "C", "C", "C", "C", "C", "C", "C", "C", "C", "C", "C", "C", "C", "C", "C", "C", "C", "C", "C", "C", "C", "C", "C", "C", "C", "C", "C", "C", "C", "C", "C", "C", "C", "C", "C", "C", "C", "C", "C", "C", "C", "C", "C", "C", "C", "C", "C", "C", "C", "C", "C", "C", "C", "C", "C", "C", "C", "C", "C", "C", "C", "C", "C", "C", "C", "C", "O", "O", "O", "O", "O", "Zn", "Zn", "Zn", "Zn", "Zn", "Zn", "Ru", "Ru", "Zn", "Zn", "Zn", "Zn", "Ru", "Ru", "Zn", "Zn", "Zn", "Zn", "Zn", "Zn", "Zn", "Zn", "Ru", "Ru", "Zn", "Zn", "Zn", "Zn"], "cartesian_positions_angstrom": [[0.495, 4.757, -12.67], [-3.35, 3.151, -12.643], [-2.153, 5.719, -12.463], [-0.816, 2.196, -12.406], [-0.08, 0.212, -10.767], [-0.27, 6.299, -10.633], [0.203, 3.701, -10.437], [-2.67, 4.06, -10.385], [-3.717, 2.479, -9.295], [-1.263, 5.014, -9.303], [1.226, 5.128, -9.239], [1.187, 2.552, -9.243], [-1.261, 2.588, -9.148], [-3.756, 2.073, -7.99], [-1.252, 5.441, -7.992], [1.245, 2.973, -7.964], [1.261, 4.656, -7.958], [-1.25, 2.546, -7.937], [-2.516, 2.456, -7.143], [-2.5, 7.475, -7.139], [-2.52, 5.122, -7.145], [0.002, 5.04, -7.123], [0.008, 2.588, -7.125], [-2.532, 3.794, -6.287], [0.019, 1.251, -6.287], [-2.467, 1.241, -6.206], [-0.052, 3.807, -6.198], [-2.51, 6.298, -6.169], [-3.777, 3.782, -5.376], [-1.28, 3.783, -5.338], [-1.235, 1.248, -5.343], [1.252, 3.78, -5.323], [-1.242, 6.295, -5.319], [1.254, 2.519, -4.454], [-1.26, 2.515, -4.457], [-3.771, 2.526, -4.456], [1.264, 5.033, -4.443], [-1.264, 5.04, -4.444], [0.0, 5.036, -3.561], [-2.518, 2.518, -3.561], [-2.518, 5.036, -3.561], [0.0, 0.0, -3.561], [0.0, 2.518, -3.561], [0.0, 6.294, -2.67], [-2.518, 3.777, -2.67], [-2.518, 6.294, -2.67], [0.0, 1.259, -2.67], [0.0, 3.777, -2.67], [1.259, 3.777, -1.78], [-1.259, 1.259, -1.78], [-1.259, 3.777, -1.78], [-1.259, 6.294, -1.78], [-3.777, 3.777, -1.78], [1.259, 5.036, -0.89], [-1.259, 2.518, -0.89], [-1.259, 5.036, -0.89], [-3.777, 2.518, -0.89], [1.259, 2.518, -0.89], [-2.518, 5.036, 0.0], [0.0, 0.0, 0.0], [0.0, 2.518, 0.0], [0.0, 5.036, 0.0], [-2.518, 2.518, 0.0], [-2.518, 6.294, 0.89], [0.0, 1.259, 0.89], [0.0, 3.777, 0.89], [-2.518, 1.259, 0.89], [-2.518, 3.777, 0.89], [-1.259, 3.777, 1.78], [-1.259, 6.294, 1.78], [-3.777, 3.777, 1.78], [1.259, 3.777, 1.78], [-1.259, 1.259, 1.78], [-1.259, 5.036, 2.67], [-3.777, 2.518, 2.67], [1.259, 2.518, 2.67], [1.259, 5.036, 2.67], [-1.259, 2.518, 2.67], [0.0, 2.518, 3.561], [0.0, 5.036, 3.561], [-2.518, 2.518, 3.561], [-2.518, 5.036, 3.561], [0.0, 0.0, 3.561], [-2.503, 3.773, 4.43], [-0.004, 1.266, 4.432], [-0.017, 6.3, 4.454], [0.021, 3.769, 4.455], [-2.515, 6.292, 4.481], [-3.768, 3.779, 5.284], [-1.3, 1.274, 5.314], [-1.213, 3.756, 5.317], [-1.275, 6.306, 5.393], [1.278, 3.763, 5.396], [1.264, 5.091, 6.235], [-3.773, 2.598, 6.239], [-1.248, 2.514, 6.238], [-1.275, 4.979, 6.242], [-3.764, 4.954, 6.263], [-0.009, 5.042, 7.01], [-0.014, 0.425, 7.073], [-2.499, 2.894, 7.086], [-0.002, 2.114, 7.097], [-2.5, 4.588, 7.118], [0.002, 5.024, 8.227], [2.504, 5.01, 8.34], [-2.509, 2.478, 8.388], [0.032, 2.523, 8.417], [-2.467, 4.93, 8.439], [1.464, 3.782, 9.433], [-4.021, 3.593, 9.555], [-1.323, 3.633, 9.664], [-2.593, 1.196, 9.988], [-2.103, 5.569, 11.538], [-0.551, 1.774, 11.556], [0.384, 4.322, 11.696], [-3.043, 3.036, 11.799], [-3.837, 4.947, 13.377], [-2.569, 1.142, 13.408], [-5.104, 2.411, 13.277], [-1.302, 3.681, 13.498], [0.635, 4.317, 15.048], [-3.26, 3.03, 15.043], [-1.954, 5.596, 15.229], [-0.677, 1.757, 15.232], [-3.828, 4.932, 16.866], [-2.575, 1.159, 16.879], [-5.089, 2.416, 16.932], [-1.318, 3.678, 16.813], [0.543, 4.287, 18.512], [-3.176, 3.061, 18.509], [-1.941, 5.504, 18.704], [-0.686, 1.844, 18.696], [-1.333, 3.658, 20.454], [-5.091, 2.422, 20.252], [-2.567, 1.16, 20.317], [-3.829, 4.931, 20.395]]}, "structure_relaxed_in_r2scan": {"lattice_angstrom": [[2.518, 5.035, 0.0], [-5.035, 2.518, 0.0], [-2.334, 0.859, 34.589]], "species": ["Ru", "Ru", "Zn", "Zn", "Zn", "Zn", "Zn", "Zn", "O", "O", "O", "O", "O", "C", "C", "C", "C", "C", "C", "C", "C", "C", "C", "C", "C", "C", "C", "C", "C", "C", "C", "C", "C", "C", "C", "C", "C", "C", "C", "C", "C", "C", "C", "C", "C", "C", "C", "C", "C", "C", "C", "C", "C", "C", "C", "C", "C", "C", "C", "C", "C", "C", "C", "C", "C", "C", "C", "C", "C", "C", "C", "C", "C", "C", "C", "C", "C", "C", "C", "C", "C", "C", "C", "C", "C", "C", "C", "C", "C", "C", "C", "C", "C", "C", "C", "C", "C", "C", "C", "C", "C", "C", "C", "O", "O", "O", "O", "O", "Zn", "Zn", "Zn", "Zn", "Zn", "Zn", "Ru", "Ru", "Zn", "Zn", "Zn", "Zn", "Ru", "Ru", "Zn", "Zn", "Zn", "Zn", "Zn", "Zn", "Zn", "Zn", "Ru", "Ru", "Zn", "Zn", "Zn", "Zn"], "cartesian_positions_angstrom": [[0.39, 4.816, -12.703], [-3.426, 3.269, -12.682], [-2.243, 5.804, -12.462], [-0.909, 2.282, -12.388], [-0.108, 0.328, -10.78], [-0.349, 6.317, -10.682], [0.227, 3.775, -10.42], [-2.684, 3.999, -10.341], [-3.744, 2.487, -9.283], [-1.264, 5.009, -9.307], [1.22, 5.126, -9.227], [1.184, 2.573, -9.255], [-1.26, 2.577, -9.162], [-3.764, 2.077, -7.985], [-1.256, 5.424, -7.991], [1.242, 2.967, -7.967], [1.261, 4.668, -7.944], [-1.256, 2.527, -7.944], [-2.522, 2.459, -7.147], [-2.496, 7.48, -7.137], [-2.526, 5.119, -7.152], [-0.002, 5.037, -7.121], [-0.003, 2.582, -7.132], [-2.527, 3.79, -6.29], [0.017, 1.253, -6.284], [-2.477, 1.243, -6.209], [-0.048, 3.802, -6.199], [-2.516, 6.296, -6.168], [-3.772, 3.781, -5.378], [-1.279, 3.779, -5.342], [-1.242, 1.252, -5.345], [1.248, 3.782, -5.317], [-1.248, 6.293, -5.318], [1.252, 2.518, -4.454], [-1.26, 2.516, -4.455], [-3.769, 2.523, -4.456], [1.262, 5.036, -4.442], [-1.262, 5.034, -4.447], [0.0, 5.036, -3.561], [-2.518, 2.518, -3.561], [-2.518, 5.036, -3.561], [0.0, 0.0, -3.561], [0.0, 2.518, -3.561], [0.0, 6.294, -2.67], [-2.518, 3.777, -2.67], [-2.518, 6.294, -2.67], [0.0, 1.259, -2.67], [0.0, 3.777, -2.67], [1.259, 3.777, -1.78], [-1.259, 1.259, -1.78], [-1.259, 3.777, -1.78], [-1.259, 6.294, -1.78], [-3.777, 3.777, -1.78], [1.259, 5.036, -0.89], [-1.259, 2.518, -0.89], [-1.259, 5.036, -0.89], [-3.777, 2.518, -0.89], [1.259, 2.518, -0.89], [-2.518, 5.036, 0.0], [0.0, 0.0, 0.0], [0.0, 2.518, 0.0], [0.0, 5.036, 0.0], [-2.518, 2.518, 0.0], [-2.518, 6.294, 0.89], [0.0, 1.259, 0.89], [0.0, 3.777, 0.89], [-2.518, 1.259, 0.89], [-2.518, 3.777, 0.89], [-1.259, 3.777, 1.78], [-1.259, 6.294, 1.78], [-3.777, 3.777, 1.78], [1.259, 3.777, 1.78], [-1.259, 1.259, 1.78], [-1.259, 5.036, 2.67], [-3.777, 2.518, 2.67], [1.259, 2.518, 2.67], [1.259, 5.036, 2.67], [-1.259, 2.518, 2.67], [0.0, 2.518, 3.561], [0.0, 5.036, 3.561], [-2.518, 2.518, 3.561], [-2.518, 5.036, 3.561], [0.0, 0.0, 3.561], [-2.506, 3.77, 4.432], [-0.012, 1.268, 4.433], [-0.03, 6.301, 4.45], [0.018, 3.769, 4.46], [-2.513, 6.293, 4.48], [-3.774, 3.776, 5.284], [-1.31, 1.277, 5.305], [-1.219, 3.76, 5.317], [-1.278, 6.306, 5.394], [1.281, 3.763, 5.391], [1.252, 5.09, 6.23], [-3.785, 2.592, 6.248], [-1.254, 2.515, 6.237], [-1.278, 4.98, 6.245], [-3.772, 4.956, 6.267], [-0.014, 5.042, 7.008], [-0.027, 0.422, 7.077], [-2.508, 2.885, 7.084], [-0.01, 2.131, 7.094], [-2.503, 4.593, 7.121], [-0.012, 5.082, 8.222], [2.502, 5.023, 8.348], [-2.502, 2.484, 8.389], [0.028, 2.542, 8.41], [-2.476, 4.937, 8.446], [1.407, 3.821, 9.404], [-3.959, 3.601, 9.523], [-1.323, 3.619, 9.697], [-2.636, 1.177, 10.017], [-2.137, 5.526, 11.536], [-0.575, 1.736, 11.539], [0.385, 4.288, 11.728], [-3.105, 2.99, 11.844], [-3.87, 4.908, 13.42], [-2.6, 1.104, 13.447], [-5.134, 2.374, 13.343], [-1.333, 3.643, 13.504], [0.584, 4.279, 15.117], [-3.264, 2.997, 15.135], [-1.986, 5.558, 15.234], [-0.698, 1.722, 15.233], [-3.861, 4.904, 16.847], [-2.599, 1.118, 16.85], [-5.125, 2.38, 16.896], [-1.34, 3.641, 16.8], [0.514, 4.254, 18.472], [-3.204, 3.028, 18.454], [-1.962, 5.493, 18.571], [-0.721, 1.791, 18.57], [-1.366, 3.627, 20.346], [-5.117, 2.39, 20.186], [-2.6, 1.135, 20.244], [-3.853, 4.896, 20.287]]}}], "notes_on_the_results": {"notes": ["the search could add or remove atoms at the chemical potentials given, as if from a reservoir, and the interface energy includes what that gained; had the two crystals been their only source, with pure elements left over, the same cells would give −1.98 J/m², or less if those elements reacted in turn"]}, "run_times": ["structure search with the learned potential PET-MAD, 3 runs (122 to 254 atoms): 1,665 to 2,194 s each on 16 vCPUs (AMD EPYC).", "r²SCAN relaxation in our DFT code, 2 runs (136 to 254 atoms): 331 to 1,532 s each on 16 vCPUs (AMD EPYC, Intel Xeon).", "r²SCAN single point in our DFT code, 2 runs (136 to 254 atoms): 892 to 1,103 s each on 16 vCPUs (AMD EPYC, Intel Xeon)."]}